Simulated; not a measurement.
{"formula": "Ca2Au4InAl3", "space_group": "P-4m2", "property": "plasma frequency and Fermi velocity", "method": {"name": "r²SCAN", "program": "The DFT code and BoltzTraP2 26.3.1", "known_error": "In our tests on 28 metals, its plasma frequencies missed the measured ones by 13% in the median and were mostly too high, most of all in the magnets Fe and FeSn, at 1.7 and 2.6 times the measured."}, "notes": ["BoltzTraP2 interpolated the bands from 654 irreducible k-points. The sums over the Fermi surface are at 300 K, without spin–orbit coupling. The plasma frequency is Drude's, unscreened. All electrons are taken to have one mean free path λ, which isn't calculated. Correlations that make electrons heavier are left out."], "values": {"plasma_frequency_eV": 5.23, "rms_fermi_velocity_1e5_m_per_s": 7.65, "resistivity_times_mean_free_path_1e-16_ohm_m2": 14.2, "lowest_plasma_frequency_eV": 2.94, "highest_plasma_frequency_eV": 6.06, "resistivity_times_mean_free_path_along_best_axis_1e-16_ohm_m2": 10.7, "resistivity_times_mean_free_path_along_worst_axis_1e-16_ohm_m2": 42.3}, "structure": {"cell": {"a": 4.413, "c": 10.783}, "sites": [["Ca", "2g", 0, 0.5, 0.2434], ["Au", "1a", 0, 0, 0], ["Au", "1b", 0.5, 0.5, 0], ["Au", "2g", 0, 0.5, 0.6481], ["In", "1c", 0.5, 0.5, 0.5], ["Al", "1d", 0, 0, 0.5], ["Al", "2g", 0, 0.5, 0.8786]], "relaxed_in": "r²SCAN", "starting_structure": "a calculated one from the Alexandria database"}, "ground_state": {"method": "r²SCAN", "program": "dft", "energy_above_hull_meV_per_atom": 24, "magnetic_order": "none"}, "notes_on_the_results": {"notes": ["The plasma frequency is 6.06 eV in the ab plane and 2.94 along c, with a root mean square of 5.23. On their own k-mesh, these sums have 0.38 states per eV and atom at the Fermi level.", "The resistivity times λ is 10.7 × 10⁻¹⁶ Ω m² in the ab plane and 42.3 along c, with a harmonic mean of 14.2."]}, "run_times": {"this_property": ["r²SCAN single point with band energies (10 atoms, 256 k-points, bands at 50 k-points): 25 s on 4 vCPUs (AMD EPYC).", "r²SCAN single point with band energies, 6 runs (10 atoms, 256 k-points): from 11 s (bands at 105 k-points) to 1.8 min (bands at 320 k-points) on 16 vCPUs, summing to 3.9 min.", "BoltzTraP2, band interpolation and Boltzmann transport, 4 runs (10 atoms, 8 bands): from 6 s (50 irreducible k-points) to 11 s (654 irreducible k-points) on 4 vCPUs (AMD EPYC), summing to 33 s.", "Together these used 66 vCPU-minutes."]}}